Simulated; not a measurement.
{"formula": "TcClF3", "space_group": "Cmmm", "property": "Bader charges", "method": {"name": "r²SCAN+rVV10, with Bader's analysis of the density", "program": "our DFT code", "known_error": "In our tests on over 100 crystals, our DFT code's and VASP's mean charges of an element differed by 0.01 e in the median, and by about 0.3 e at most, in perchlorates, where our DFT code's match a calculation with all the electrons."}, "notes": ["A Bader charge is not an oxidation state: in a salt it's usually smaller, and in an alloy it also counts how the atoms share the space.", "Our own script averages the atoms' charges, and gives any maximum of the density on a bond between two like atoms of a non-metal or metalloid to those atoms.", "The remaining notes are on the crystal's structure and ground state.", "Without a U, the gap in r²SCAN+rVV10 of a compound with moments on an open d shell can be several times too narrow.", "r²SCAN+rVV10 can choose the wrong magnetic order, or give one to a crystal that really has none."], "values": {"mean_charges_e": {"Tc": 2.1, "Cl": -0.28, "F": -0.61}, "mean_basin_volumes_Å3": {"Tc": 10.8, "Cl": 22.5, "F": 15.3}}, "structure": {"cell": {"a": 7.287, "b": 7.357, "c": 6.018}, "sites": [["Tc", "4k", 0, 0, 0.2331], ["Cl", "4g", 0.2506, 0, 0], ["F", "4h", 0.1702, 0, 0.5], ["F", "8n", 0, 0.2561, 0.2504]], "relaxed_in": "r²SCAN+rVV10", "starting_structure": "a calculated one from the Alexandria database"}, "ground_state": {"method": "r²SCAN+rVV10", "program": "our DFT code", "energy_above_hull_meV_per_atom": 96, "magnetic_order": "antiferromagnetic"}, "notes_on_the_results": {"notes": ["The remaining notes are on the crystal's structure and ground state.", "The crystal's relaxation began in space group C2/m with 10 atoms in the primitive cell, and ended within 0.03 Å of the higher symmetry of space group Cmmm."]}, "run_times": {"this_property": ["Our DFT code, r²SCAN+rVV10 single point with Bader charges (10 atoms, 240 k-points, spin-polarised): 23 s on 16 vCPUs (Intel Xeon)."]}}